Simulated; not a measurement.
{"formula": "Mg4B6O13", "space_group": "I-43m", "property": "electric field gradients and quadrupole couplings", "method": {"name": "r²SCAN", "program": "dft", "known_error": "In our tests on 74 crystals, 83 quadrupole couplings of various elements lay typically 10% from the measured ones, and within 25% four times in five, though small ones can be far off."}, "notes": ["The gradients are for atoms at rest. Vzz is the tensor's principal value of largest size. A coupling is the size of eQVzz/h, for the isotope's tabulated quadrupole moment Q (Stone, IAEA, INDC(NDS)-0833, 2021). A site's number counts its element's sites in the structure's order.", "The remaining notes are on the crystal's structure and ground state.", "The gap in r²SCAN is typically 20 to 30% too narrow, by our tests."], "values": {"sites": {"Mg": {"Vzz_1e21_V_per_m2": -1.78, "asymmetry": 0.0, "isotope": "25Mg", "quadrupole_coupling_size_MHz": 8.58, "highest_NQR_line_MHz": 2.57}, "B": {"Vzz_1e21_V_per_m2": -0.147, "asymmetry": 0.0, "Vzz_axis": "along ⟨100⟩", "isotope": "11B", "quadrupole_coupling_size_MHz": 0.144, "highest_NQR_line_MHz": 0.072}, "O1": {"Vzz_1e21_V_per_m2": 0.0}, "O2": {"Vzz_1e21_V_per_m2": 9.04, "asymmetry": 0.69, "isotope": "17O", "quadrupole_coupling_size_MHz": 5.59, "highest_NQR_line_MHz": 1.56}}}, "structure": {"cell": {"a": 7.48}, "sites": [["Mg", "8c", 0.1552, 0.1552, 0.1552], ["B", "12d", 0.25, 0.5, 0], ["O", "2a", 0, 0, 0], ["O", "24g", 0.1408, 0.1408, 0.4164]], "relaxed_in": "r²SCAN", "starting_structure": "a guess, made by putting other elements into another crystal's structure, and relaxing or resizing it with learned potentials"}, "ground_state": {"method": "r²SCAN", "program": "dft", "energy_above_hull_meV_per_atom": 19, "magnetic_order": "none"}, "notes_on_the_results": {"notes": ["Among the atoms of B, Vzz lies along 3 different directions.", "By Löwdin's projections, B's p orbital along the axis of Vzz holds 0.59 electrons, and the two across it 0.59 each on average. These counts move charge from anions to cations, so they compare only between sites with like neighbours, and to about 0.03 electron. In our tests an imbalance of under 0.2 electron followed the gradient poorly."]}, "run_times": {"this_property": ["r²SCAN single point with electric field gradients (23 atoms, 6×6×6 k-mesh): 9 s on 4 vCPUs (AMD EPYC).", "r²SCAN single point (23 atoms, 6×6×6 k-mesh): 12 s on 4 vCPUs (AMD EPYC).", "Together these used 84 vCPU-seconds."]}}